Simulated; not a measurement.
{"fragment": "Al(CH3CH(CH3)O)", "formula": "AlC3H7O", "face": "Al₃Ti(110)", "about": "Part of a network of reactions for the thermal atomic layer deposition of Al3Ti on itself. The slab was cut from the crystal at rev-vdW-DF2's lattice (a = 3.833, c = 8.610 Å), and is 8.1 Å thick, with its lowest 57% of atoms held and Al outermost. In rev-vdW-DF2 it had the lowest surface energy of 23 endings of 9 low-index faces that aren't polar, each in its smallest cell, at chemical potentials midway between those of the film's equilibria with its two neighbouring solids. In rev-vdW-DF2's tests of this slab with Cl, CO and an adatom, a finer k-mesh than the energies' moved an energy of adsorption by up to 0.03 eV (1.9%), a wider cell (where the site was the same) by 0.007 eV (0.5%), and more held layers by 0.07 eV (4.5%), where the percentages are of those energies' mean size.", "method": "Plane-wave PAW DFT. rev-vdW-DF2 made the structures and vibrations, from starts that learned potentials proposed, and r²SCAN+rVV10, optB88-vdW and RPBE are single points on those structures. optB88-vdW is close kin to rev-vdW-DF2, so their agreement shows little, and RPBE has no dispersion, so it binds large fragments too weakly. A star marks what is adsorbed. Each fragment is alone in its cell on a clean face, where a film that grows is crowded and rough. Energies are electronic, with no zero-point energy unless they say so. The slab is Al66Ti18, with its lowest 48 atoms held, in a cell of 1.40 nm² by 27.5 Å, with a dipole correction. Its k-mesh is 2×2 shifted for structures and 3×3 shifted for energies, which are extrapolated from a Gaussian smearing of 0.2 eV. Each energy had a search for lower electronic states. rev-vdW-DF2's also tested for a magnet, and the other methods have spin only where it found one. Free molecules and solids were relaxed in rev-vdW-DF2 too, in cells and meshes of their own, and each method has one cutoff for them and the slab. Atoms count as bonded within 1.22 times the sum of their covalent radii plus 0.1 Å, and hollows of different stacking aren't told apart. Wavenumbers are with the slab held still, so by the reduced mass the stretch of a bond to one of its atoms is too low, by up to about half where that atom is much the lighter.", "search": "The learned potential PET-MAD relaxed 112 starts, which were made by docking it at random sites. It then tried 96 changes to the lowest. Another learned potential relaxed 144 more starts. DFT relaxed 5 of the proposed structures.", "known_errors": ["Against 9 binding energies of H, O and small molecules on Ru, Rh and Ir, derived from measurements, the mean absolute error was 0.33 eV (29% of the mean size) in rev-vdW-DF2, 0.49 (43%) in r²SCAN+rVV10, 0.33 (29%) in optB88-vdW and 0.29 (25%) in RPBE. In rev-vdW-DF2, all of them were too strong. RPBE's error is mostly that of NH₃ and two alkanes, which it binds too weakly or not at all. In rev-vdW-DF2, 7 differences between them of over 0.2 eV (0.61 on average) were 25% off, and 100% had the right sign. So rev-vdW-DF2 missed our pass mark (0.2 eV and 25%, with differences under 50% off and 85% right in sign). Trends between faces are barely tested. No measured case had a halogen, a precursor or a large ligand, or was on Mo or a compound.", "In all 26 whole reactions that were checked against tabulated enthalpies (of metal halides, carbonyls and RuO₄), all four methods put the way from the gaseous precursor to the film too far uphill, by a mean 1.6 to 1.9 eV a molecule (47% to 57% of the mean size). Their spread doesn't show this error, and how it's shared among the steps is unknown.", "A random 75 early fragments were searched again, about three times as hard and from another seed. In rev-vdW-DF2 that found a state over 0.1 eV lower (3% of a mean formation energy) in 6 of them, by at most 0.8 eV. The larger ones among them had had about 50 to 65 starts on PET-MAD, where later ones have 112."], "formation_energy_eV": {"reaction": "Al(solid) + 3 CH4(g) + H2O(g) → Al(CH3CH(CH3)O)* + 3.5 H2(g)", "rev-vdW-DF2": 0.69, "r²SCAN+rVV10": 0.88, "optB88-vdW": 0.52, "RPBE": 1.68, "range": "1.16 eV, 123% of their mean size (0.36 eV without RPBE)", "signs": "agree"}, "in_rev-vdW-DF2": {"bonded": "Al to 4 Al and 1 Ti", "bonds_to_the_slab_Å": {"Al1–Ti(s)": [2.54], "Al1–Al(s)": [2.89, 2.89, 2.95, 2.96]}, "own_bonds_Å": {"C2–C6": 1.52, "C6–C8": 1.52, "Al1–O12": 1.7, "C6–O12": 1.42}, "bader_charge_e": -0.13, "bader_charges_e": {"Al1": 0.71, "C2": 0.02, "C6": 0.54, "C8": 0.02, "O12": -1.38}, "work_function_eV": {"clean": 4.3, "with_it": 4.06}, "d_band_centre_of_the_bonded_atoms_when_clean_eV": 1.23, "largest_move_of_a_slab_atom_Å": 0.09, "wavenumbers_cm-1": "19 37 44 54 73 137 168 194 242 278 355 410 481 657 841 895 911 1006 1116 1130 1147 1317 1323 1343 1359 1424 1428 1437 1447 2896 2915 2922 2986 2994 3016 3019", "poses_and_their_eV_above_it_on_the_structures_mesh": [["Al to 4 Al and 1 Ti", 0.0], ["Al to 4 Al and 1 Ti; O to 1 Al", 0.08]], "structure_Å": "Al1 0.00 0.00 1.28; C2 0.70 -2.02 4.07; H3 1.23 -2.46 4.93; H4 1.10 -2.49 3.15; H5 -0.37 -2.27 4.15; C6 0.89 -0.51 4.02; H7 0.51 -0.07 4.96; C8 2.35 -0.12 3.84; H9 2.46 0.97 3.79; H10 2.96 -0.49 4.68; H11 2.75 -0.55 2.91; O12 0.11 0.06 2.97; Ti(s) -0.10 0.00 -1.26; Al(s) 1.31 2.22 -0.03; Al(s) -1.50 -2.20 -0.02; Al(s) -1.49 2.19 -0.02; Al(s) 1.30 -2.22 -0.04"}, "run_times": ["a search for a fragment's poses with the learned potential PET-MAD (96 atoms): 1,006 s on 16 vCPUs (Intel Xeon).", "relaxations with a learned potential, and not DFT (96 atoms): 30 s on one shared H100.", "rev-vdW-DF2 relaxation of a slab, 6 runs (84 to 96 atoms): 22 to 892 s each on 16 vCPUs (AMD EPYC, Intel Xeon).", "rev-vdW-DF2 single point on a slab, with a search for lower electronic states, 3 runs (84 to 96 atoms): 15 to 313 s each on 16 vCPUs (AMD EPYC, Intel Xeon).", "r²SCAN+rVV10 single point on a slab, with a search for lower electronic states, 2 runs (84 to 96 atoms): 85 to 434 s each on 16 vCPUs (AMD EPYC, Intel Xeon).", "optB88-vdW single point on a slab, with a search for lower electronic states, 2 runs (84 to 96 atoms): 29 to 47 s each on 16 vCPUs (AMD EPYC).", "RPBE single point on a slab, with a search for lower electronic states, 2 runs (84 to 96 atoms): 21 to 48 s each on 16 vCPUs (AMD EPYC, Intel Xeon).", "rev-vdW-DF2 force constants of an adsorbate by finite differences in the DFT code, 2 runs (96 atoms): 400 to 872 s each on 16 vCPUs (AMD EPYC, Intel Xeon)."]}